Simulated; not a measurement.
{"formula": "RbInSnBr6", "space_group": "P312", "property": "spin–orbit splittings at the band edges", "method": {"name": "r²SCAN with spin–orbit coupling", "program": "dft", "known_error": "In our tests on 11 semiconductors with no atom heavier than tellurium, r²SCAN's split-off energies were typically 5% under the measured ones (in Carrier and Wei, arXiv:cond-mat/0403409), while its gaps are usually too narrow, and its spin splittings have had only one test against measurement (Sakano et al., arXiv:1205.3005)."}, "notes": ["The bands, and so the gap, were made self-consistent with spin–orbit coupling, with no atom moved.", "Coordinates of k are in the reciprocal axes of the conventional cell.", "The remaining notes are on the crystal's structure and ground state.", "The gap of a halide in r²SCAN+rVV10 is typically 25 to 35% too narrow, by our tests."], "values": {"r²SCAN_gap_without_the_coupling_eV": 2.25, "r²SCAN_gap_with_the_coupling_eV": 2.21, "valence_top_at": "near k = (0.67, −0.33, 0.25)", "conduction_bottom_at": "Γ", "valence_spin_splitting_meV": 49, "conduction_spin_splitting_meV": 0, "conduction_spin_splitting_coefficient_α_eV_Å": "under 0.05"}, "structure": {"cell": {"a": 7.408, "c": 7.058}, "sites": [["Rb", "1a", 0, 0, 0], ["In", "1d", "1/3", "2/3", 0.5], ["Sn", "1f", "2/3", "1/3", 0.5], ["Br", "6l", 0.029, 0.3857, 0.2743]], "relaxed_in": "r²SCAN+rVV10", "starting_structure": "a calculated one from the Alexandria database"}, "ground_state": {"method": "r²SCAN+rVV10", "program": "dft", "energy_above_hull_meV_per_atom": 53, "magnetic_order": "none"}, "notes_on_the_results": {"notes": ["Without the coupling, neither edge is a threefold level that lies clear of the other bands, so no split-off energy is given.", "Spins at the valence edge: the band's two branches lie 49 meV apart, with their spins along [0 0 1]. The edge is a valley away from the k-points at which time reversal makes them meet, so it has no linear coefficient. Of such points the band comes nearest to the edge at M, 85 meV lower, near which its branches part by 2αk, with α of 0.19 eV Å along [0 3 1], 0.12 along [2 1 0], and next to nothing at right angles to both.", "Spins at the conduction edge: the band's two branches lie within 1 meV of each other. Near Γ they have no splitting that is linear in k, or one with a coefficient under 0.05 eV Å. The fit gives about 0.037, which is too small to be resolved here."]}, "run_times": {"this_property": ["r²SCAN single point, 2 runs (9 atoms): 13 s (36 k-points) and 28 s (150 k-points) on 4 vCPUs (Intel Xeon).", "r²SCAN single point with band energies, 2 runs (9 atoms, 36 k-points): 25 s (bands at 34 k-points) and 26 s (bands at 25 k-points) on 4 vCPUs (Intel Xeon).", "r²SCAN+SOC single point with band energies (9 atoms, 36 k-points, with a search for the band edges over many further k-points): 44 s on 16 vCPUs (Intel Xeon).", "Together these used 18 vCPU-minutes."]}}